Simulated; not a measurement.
{"formula": "CdCN3H6I3", "space_group": "Cc", "property": "refractive index and optical absorption", "method": {"name": "r²SCAN+rVV10 by independent particles, moved to HSE06's gap, without excitons, local fields, phonons or spin–orbit coupling", "program": "dft", "known_error": "In our tests on 54 crystals with direct gaps over 1.2 eV, it missed the refractive index measured below the gap by 3% on average, while Abbe numbers were about a quarter too high, and absorption near the edge was often only half the measured."}, "notes": ["Local fields would lower the index and the absorption most for light polarised perpendicular to its chains. If p, d or f levels of I form a band edge, spin–orbit coupling mixes them, which can shrink the spread between polarisations.", "The onsets share the error of HSE06's gap. In our tests on 150 semiconductors to which it gave 1 to 4 eV, HSE06 missed the measured gap by 0.3 eV on average, and was up to about 1 eV too narrow in ionic ones.", "The remaining notes are on the crystal's structure and ground state.", "The gap in r²SCAN+rVV10 is typically 20 to 30% too narrow, by our tests.", "With spin–orbit coupling a gap in r²SCAN+rVV10 is usually too narrow, so it needn't be nearer the real one than the gap without."], "caution": "Some of these results are doubtful; see the notes after them.", "structure": {"cell": {"a": 8.247, "b": 16.188, "c": 8.092, "beta": 106.2}, "sites": [["Cd", "4a", 0, 0.0463, 0], ["C", "4a", 0.0376, 0.3182, 0.5825], ["N", "4a", 0.0177, 0.355, 0.431], ["N", "4a", 0.0175, 0.3611, 0.7153], ["N", "4a", 0.082, 0.2391, 0.6022], ["H", "4a", 0.0162, 0.331, 0.8244], ["H", "4a", 0.0224, 0.3215, 0.327], ["H", "4a", 0.0939, 0.2109, 0.7161], ["H", "4a", 0.11, 0.2065, 0.5075], ["H", "4a", 0.4624, 0.0825, 0.1946], ["H", "4a", 0.4701, 0.0871, 0.9118], ["I", "4a", 0.0559, 0.2121, 0.0782], ["I", "4a", 0.2828, 0.0477, 0.5056], ["I", "4a", 0.295, 0.4504, 0.1498]], "relaxed_in": "r²SCAN+rVV10", "starting_structure": "a calculated one from the Materials Project"}, "values": {"refractive_index_at_long_wavelengths": 1.89, "electronic_permittivity": 3.55, "refractive_index_at_589_nm": 1.95, "refractive_index_at_589_nm_by_polarisation": {"nearly perpendicular to the bc plane": 1.9, "at 4° from c": 1.94, "along b": 1.99}, "birefringence_at_long_wavelengths": 0.086, "birefringence_at_589_nm": 0.092, "abbe_number": 20, "onset_of_direct_absorption_at_1_per_μm_eV": 3.91, "onset_above_band_gap_eV": 0.1, "onset_of_direct_absorption_at_10_per_μm_eV": 4.39, "direct_absorption_at_589_nm_per_μm": 0, "efficiency_of_an_ideal_solar_cell_0.5_μm_thick_by_direct_absorption_percent": 0.1}, "ground_state": {"method": "r²SCAN+rVV10", "program": "dft", "energy_above_hull_meV_per_atom": 14, "magnetic_order": "none"}, "notes_on_the_results": {"notes": ["Every transition is moved up by 0.57 eV, which makes the least direct gap 3.81 eV, as in HSE06. That is also its band gap.", "The transition across r²SCAN+rVV10's least direct gap, at Γ, is allowed: its Kane energy 2|p|²/m is 1.35 eV, as a mean over polarisations. Another strong transition lies only 0.14 eV higher, and isn't counted.", "Some polarisation reaches 1 per μm at 3.82 eV, and at 4.07 eV all of them do, a spread of 0.25 eV. The first polarisation lies at 40° from a and the last along b, 90° apart.", "Up to 11 eV, the mean ε₂, smoothed, has peaks of 2.6 at 5.0 eV and 6.0 at 7.3 eV.", "Spin–orbit coupling, which is left out, narrows the least direct gap by 0.28 eV, and may move the onsets by as much."]}, "run_times": {"this_property": ["HSE06 single point with band energies (28 atoms, 12 k-points, bands at 3 k-points): 51 s on 16 vCPUs (AMD EPYC).", "r²SCAN+rVV10 single point with independent-particle optics, 2 runs (28 atoms, 36 k-points): 41 s (1 k-point for the optics, 49 empty bands) and 6.3 min (102 empty bands) on 16 vCPUs (AMD EPYC).", "Together these used 2.1 vCPU-hours."]}}